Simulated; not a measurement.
{"formula": "AlAs", "space_group": "P4_2/mnm", "property": "band gap under pressure", "method": {"name": "r²SCAN, from cells of slightly less and more volume with the shape and atoms relaxed, at 0 K", "program": "dft", "known_error": "In our tests of r²SCAN on nine mostly stiff crystals without moments, the gap's dE/d ln V was on average 1.0 eV from the measured one and its dE/dP 7 meV per GPa, though a soft crystal's error per GPa can be many times that."}, "notes": ["The remaining notes are on the crystal's structure and ground state.", "The gap in r²SCAN is typically 20 to 30% too narrow, by our tests."], "values": {"gap_slope_with_pressure_meV_per_GPa": 18.1, "gap_slope_with_log_volume_eV": -1.24, "least_direct_gap_slope_with_log_volume_eV": 1.55, "hydrostatic_bulk_modulus_GPa": 68.6}, "measured": ["Measured on AlAs (zincblende, F-43m): bulk modulus 77 GPa.", "Measured on AlAs (zincblende, F-43m): bulk modulus 74 GPa.", "Measured on AlAs (zincblende, F-43m): bulk modulus 74.4 GPa."], "structure": {"cell": {"a": 6.894, "c": 4.034}, "sites": [["Al", "4f", 0.1722, 0.1722, 0], ["As", "4g", 0.1867, 0.8133, 0]], "relaxed_in": "r²SCAN", "starting_structure": "a calculated one from the Alexandria database"}, "ground_state": {"method": "r²SCAN", "program": "dft", "energy_above_hull_meV_per_atom": 73, "band_gap_eV": 1.79, "magnetic_order": "none"}, "notes_on_the_results": {"notes": ["With 2% less and more volume (steps of 0.02 in ln V), and the shape and atoms relaxed, the pressure changes by +1.43 and −1.32 GPa, which is a bulk modulus of 68.6 GPa. Each 1% of volume changes a by 0.38% and c by 0.24%.", "The r²SCAN gap changes by +24 meV when squeezed and by −26 meV when stretched, so dE/d ln V is −1.24 eV and dE/dP is 18.1 meV per GPa.", "The least direct gap changes by −32 meV when squeezed and by +30 meV when stretched, so its dE/d ln V is 1.55 eV and its dE/dP is −22.5 meV per GPa.", "The remaining notes are on the crystal's structure and ground state.", "The crystal lies 73 meV per atom above another structure of this formula, a measured one (COD 1540257) in space group F-43m."]}, "run_times": {"this_property": ["r²SCAN relaxation in a fixed cell, 5 runs (8 atoms, 192 k-points): from 9 s (1 step) to 20 s (3 steps) on 4 vCPUs (AMD EPYC), summing to 71 s.", "r²SCAN single point with band energies, 3 runs (8 atoms, 48 k-points, bands at 38 k-points): 7 to 8 s each on 4 vCPUs (AMD EPYC), summing to 23 s.", "Together these used 6.3 vCPU-minutes."]}}